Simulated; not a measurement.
{"formula": "V2CoPt", "space_group": "P4/mmm", "property": "a calculation that gave no result", "of": {"calculation": "the spins' linear response", "settings": {"transition": "Néel", "functional": "r2SCAN"}}, "method": {"name": "the spins' linear response, for the crystal as relaxed in r²SCAN", "program": "dft"}, "notes": ["The remaining notes are on the crystal's structure and ground state.", "r²SCAN puts the magnetic metals Cr, Fe and Co too low in energy beside many of their compounds, so one that has been made can seem unstable, most of all where that element is among its competing phases.", "r²SCAN can give a metal moments that are too large, or that the real one lacks, and can choose the wrong order."], "structure": {"cell": {"a": 3.72, "c": 3.724}, "sites": [["V", "2e", 0, 0.5, 0.5], ["Co", "1a", 0, 0, 0], ["Pt", "1c", 0.5, 0.5, 0]], "relaxed_in": "r²SCAN", "starting_structure": "a calculated one, made by putting other elements into a structure from the Materials Project or the Crystallography Open Database and relaxing it with the learned potential PET-OMat"}, "ground_state": {"method": "r²SCAN", "program": "dft", "energy_above_hull_meV_per_atom": 63, "magnetic_order": "antiferromagnetic"}, "notes_on_the_results": {"notes": ["The calculation in r²SCAN gave no ordering temperature. The response couldn't be completed, as happens where a moment dies on the finer mesh or the state is unstable, so there are no values."]}, "run_times": {"this_calculation": ["r²SCAN single point (8 atoms, 150 k-points, spin-polarised, light settings): 8 s on 4 vCPUs (AMD EPYC).", "r²SCAN single point with exchange couplings, stopped by an error (8 atoms, 1,183 k-points, spin-polarised): 2.6 min on 16 vCPUs (AMD EPYC).", "Together these used 43 vCPU-minutes."]}}